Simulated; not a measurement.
{"formula": "Ca3Rh4Al12", "space_group": "P6_3/mmc", "property": "plasma frequency and Fermi velocity", "method": {"name": "r²SCAN", "program": "The DFT code and BoltzTraP2 26.3.1", "known_error": "In our tests on 28 metals, its plasma frequencies missed the measured ones by 13% in the median and were mostly too high, most of all in the magnets Fe and FeSn, at 1.7 and 2.6 times the measured."}, "notes": ["BoltzTraP2 interpolated the bands from 1190 irreducible k-points. The sums over the Fermi surface are at 300 K, without spin–orbit coupling. The plasma frequency is Drude's, unscreened. All electrons are taken to have one mean free path λ, which isn't calculated. Correlations that make electrons heavier are left out."], "structure": {"cell": {"a": 8.819, "c": 9.505}, "sites": [["Ca", "6h", 0.1938, 0.3876, 0.25], ["Rh", "2a", 0, 0, 0], ["Rh", "6g", 0.5, 0, 0], ["Al", "2b", 0, 0, 0.25], ["Al", "4f", "1/3", "2/3", -0.0023], ["Al", "6h", 0.5612, 0.1224, 0.25], ["Al", "12k", 0.1619, 0.3238, 0.5793]], "relaxed_in": "r²SCAN", "starting_structure": "a measured one from the Crystallography Open Database"}, "values": {"plasma_frequency_eV": 2.2, "rms_fermi_velocity_1e5_m_per_s": 3.51, "resistivity_times_mean_free_path_1e-16_ohm_m2": 39.4, "lowest_plasma_frequency_eV": 1.63, "highest_plasma_frequency_eV": 2.44, "resistivity_times_mean_free_path_along_best_axis_1e-16_ohm_m2": 33.6, "resistivity_times_mean_free_path_along_worst_axis_1e-16_ohm_m2": 60.0}, "ground_state": {"method": "r²SCAN", "program": "dft", "energy_above_hull_meV_per_atom": 0, "magnetic_order": "none"}, "notes_on_the_results": {"notes": ["The plasma frequency is 2.44 eV in the ab plane and 1.63 along c, with a root mean square of 2.20.", "The resistivity times λ is 33.6 × 10⁻¹⁶ Ω m² in the ab plane and 60.0 along c, with a harmonic mean of 39.4."]}, "run_times": {"this_property": ["r²SCAN single point with band energies, 12 runs (38 atoms, 100 k-points): from 15 s (bands at 18 k-points) to 3.3 min (bands at 595 k-points) on 16 vCPUs, summing to 13 min.", "BoltzTraP2, band interpolation and Boltzmann transport, 6 runs (38 atoms, 7 bands): from 2 s (18 irreducible k-points) to 11 s (1,190 irreducible k-points) on 4 vCPUs (AMD EPYC), summing to 26 s.", "Together these used 3.6 vCPU-hours."]}}